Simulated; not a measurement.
{"material": "amorphous Sn₅₂In₄₈ oxide", "family": "amorphous oxide semiconductors", "design": {"base": "Sn", "second": "In", "second_percent": 48, "third": null, "third_percent": 0, "fourth": null, "fourth_percent": 0}, "nominal_atomic_percent": {"In": 17.39, "O": 63.77, "Sn": 18.84}, "method": "One cell of this glass, which learned potentials quenched from the melt and DFT then relaxed. One cell's values scatter about the glass's. Springs kept the hot anions from pairing. So fast a quench leaves more disorder than a real glass has, and the composition may really crystallise or unmix. VASP then calculated the cells in r²SCAN+rVV10 at one k-point, without spin. A cell counts as relaxed if no force is over 0.15 eV/Å. A learned potential proposes how the ions follow a strain or a field, and directions in which it slides are pinned. That can leave one cell's modulus a fifth too high. The moduli are Voigt's averages, an upper bound. Neighbours are counted within 1.32 times the cation's usual distance to its three nearest anions, and their means are over the cations. The mean bond length averages each kind of bond's median. The formation energy is from the elements' crystals and molecules, whose runs had their own cutoff and k-meshes, with no correction. The electrons' responses are plain r²SCAN's. ε∞ is from our DFT code, by perturbation theory on a 3×3×3 mesh, with the cells as VASP had relaxed them. The ions' part of κ is VASP's, with Born charges from a finite field at one k-point. The spectrum is VASP's, of independent electrons on a 3×3×3 mesh, with the empty bands raised by HSE06's shift. Tauc's line is fitted where α is 30,000 to 200,000 per cm, and no gap is given where it ends well below the cells' lowest transitions. The index is at 633 nm, from our DFT code's ε∞, with that spectrum's dispersion.", "check_against_measurements": {"summary": "Against measurements on dense films and bulk glasses of oxides and oxynitrides, this method's mean error, and its root-mean-square error in a change, were: density 1% low and 5% (45 cases); Young's modulus 18% low and 21% (29 cases); index 1% high and 3% (34 cases); dielectric constant κ 3% low and 37% (76 cases); Tauc gap 13% low and 23% (31 cases, and 1 with no value). Over amorphous materials of all sorts, they were 1% high and 2% for 50 bond lengths, and 1% high and 13% for 53 coordination numbers. No formation energy or thermal conductivity was compared. Those cases had ε∞ from VASP's finite field at one k-point, so the index and κ with our DFT code's ε∞ haven't been compared with measurements.", "properties": {"density": {"bar": "met", "least_change_taken_as_resolved": "12%"}, "Young's modulus": {"bar": "missed, with an error in a change of 21% (23% among films), against a bar of 11% and 64% for predicting no change", "least_change_taken_as_resolved": "26%"}, "refractive index": {"bar": "missed, with an error in a change of 4.1% among films, against a bar of 3.5% and 19% for predicting no change", "least_change_taken_as_resolved": "7%"}, "dielectric constant κ": {"bar": "missed, with an error in a change of 37% (45% among films), against a bar of 15% and 90% for predicting no change", "least_change_taken_as_resolved": "57%"}, "mean bond length": {"bar": "missed, with an error in a change of 2.7% among films, against a bar of 2% and 22% for predicting no change", "least_change_taken_as_resolved": "4%"}, "mean coordination number": {"bar": "missed, with an error in a change of 13% (15% among films), against a bar of 10% and 69% for predicting no change", "least_change_taken_as_resolved": "17%"}}}, "atoms_in_the_cell": {"In": 18, "O": 65, "Sn": 19}, "density_g_per_cm3": 6.711, "youngs_modulus_gpa": 130.966, "mean_coordination": 5.892, "mean_bond_length_angstrom": 2.119, "formation_energy_ev_per_atom": -1.777, "static_dielectric_constant": 14.093, "refractive_index": 2.156, "bulk_modulus_gpa": 121.268, "shear_modulus_gpa": 49.608, "electronic_dielectric_constant": 4.382, "hse06_gap_between_levels_at_gamma_ev": 2.22, "failures": [], "structure_from_the_learned_potential": {"cubic_cell_side_angstrom": 10.994, "positions_angstrom": {"In": [[1.554, 8.326, 5.038], [1.36, 0.507, 6.696], [3.321, 3.259, 6.634], [3.255, 4.11, 0.661], [1.534, 5.308, 3.496], [10.542, 3.396, 6.373], [6.792, 8.092, 6.857], [5.679, 1.849, 2.926], [10.385, 8.523, 1.402], [1.153, 1.58, 0.848], [3.404, 9.045, 7.881], [10.034, 6.411, 5.552], [7.983, 7.619, 10.378], [10.081, 10.481, 9.365], [6.871, 4.742, 5.391], [7.373, 9.837, 1.708], [4.454, 7.325, 2.732], [7.46, 7.254, 3.461]], "O": [[2.527, 7.355, 6.765], [4.291, 2.217, 8.167], [4.824, 10.19, 8.91], [6.025, 5.949, 2.46], [3.296, 9.219, 3.664], [2.742, 5.933, 1.842], [0.391, 6.856, 0.545], [0.388, 7.04, 3.961], [4.957, 3.979, 10.276], [4.996, 9.158, 6.265], [1.981, 3.076, 2.096], [3.007, 0.426, 0.432], [7.15, 0.946, 1.749], [3.322, 5.936, 10.397], [1.378, 9.074, 1.238], [7.908, 7.006, 8.345], [5.99, 0.375, 4.615], [3.256, 6.652, 4.354], [0.509, 1.566, 4.919], [2.006, 7.917, 9.304], [7.465, 3.34, 10.441], [9.78, 8.79, 10.36], [8.646, 5.038, 6.523], [8.429, 7.758, 1.609], [8.427, 8.06, 5.337], [6.891, 9.373, 10.706], [6.115, 8.798, 3.012], [4.999, 7.187, 7.898], [6.085, 6.74, 5.33], [0.263, 5.394, 7.091], [7.868, 9.746, 7.737], [8.959, 2.677, 5.167], [7.004, 1.449, 7.653], [10.839, 4.46, 4.653], [7.98, 3.698, 1.878], [10.362, 3.049, 0.108], [8.449, 0.664, 10.125], [2.486, 3.779, 4.706], [10.432, 10.94, 7.388], [4.874, 4.489, 5.951], [10.834, 8.058, 6.696], [1.267, 2.576, 7.424], [4.995, 3.434, 1.773], [0.831, 4.862, 9.725], [2.327, 2.647, 10.281], [8.717, 0.02, 5.021], [5.657, 1.187, 10.195], [6.306, 6.224, 10.644], [2.499, 9.893, 6.036], [9.693, 3.337, 8.355], [10.687, 4.843, 2.235], [8.982, 5.659, 10.34], [0.007, 9.826, 4.695], [9.463, 10.252, 2.169], [9.82, 1.97, 2.461], [1.255, 0.46, 2.635], [2.311, 10.861, 8.484], [3.218, 1.321, 5.57], [6.522, 2.871, 4.547], [3.888, 8.506, 1.053], [0.314, 0.963, 10.047], [3.833, 0.767, 3.095], [3.265, 5.098, 7.857], [8.397, 5.483, 4.034], [6.504, 4.54, 8.16]], "Sn": [[8.48, 5.056, 8.489], [4.232, 10.503, 5.004], [3.657, 0.841, 9.568], [4.189, 6.349, 6.094], [8.512, 2.048, 0.662], [2.923, 10.153, 1.933], [10.304, 0.371, 3.644], [6.413, 4.638, 0.938], [2.237, 2.002, 3.832], [1.579, 6.23, 8.262], [4.93, 5.702, 9.214], [9.381, 3.811, 3.395], [6.083, 2.754, 9.008], [9.585, 9.535, 6.185], [2.307, 7.433, 0.315], [6.775, 10.717, 9.213], [10.574, 5.091, 0.325], [7.401, 1.407, 5.653], [0.48, 2.861, 9.279]]}}, "structure_relaxed_by_dft": {"cubic_cell_side_angstrom": 10.989, "positions_angstrom": {"In": [[1.55, 8.322, 5.029], [1.36, 0.504, 6.693], [3.313, 3.261, 6.634], [3.251, 4.11, 0.66], [1.529, 5.307, 3.489], [10.541, 3.39, 6.358], [6.793, 8.087, 6.851], [5.68, 1.849, 2.923], [10.384, 8.492, 1.45], [1.146, 1.581, 0.855], [3.4, 9.042, 7.882], [10.017, 6.413, 5.528], [7.978, 7.613, 10.378], [10.085, 10.459, 9.375], [6.863, 4.732, 5.397], [7.376, 9.832, 1.712], [4.439, 7.32, 2.728], [7.434, 7.253, 3.466]], "O": [[2.522, 7.349, 6.755], [4.293, 2.214, 8.157], [4.831, 10.195, 8.885], [6.01, 5.948, 2.45], [3.283, 9.209, 3.66], [2.738, 5.938, 1.838], [0.397, 6.853, 0.544], [0.371, 7.061, 3.919], [4.943, 3.974, 10.256], [4.994, 9.131, 6.25], [1.98, 3.078, 2.101], [3.009, 0.425, 0.428], [7.155, 0.947, 1.757], [3.334, 5.949, 10.398], [1.373, 9.079, 1.238], [7.909, 7.006, 8.336], [5.999, 0.353, 4.623], [3.237, 6.64, 4.347], [0.506, 1.584, 4.916], [2.007, 7.917, 9.295], [7.46, 3.333, 10.439], [9.77, 8.779, 10.391], [8.641, 5.034, 6.51], [8.415, 7.746, 1.623], [8.42, 8.064, 5.329], [6.876, 9.367, 10.706], [6.09, 8.804, 3.007], [5.0, 7.185, 7.889], [6.079, 6.737, 5.313], [0.24, 5.397, 7.092], [7.872, 9.744, 7.732], [8.945, 2.676, 5.149], [7.005, 1.451, 7.646], [10.839, 4.469, 4.647], [7.971, 3.697, 1.884], [10.354, 3.047, 0.102], [8.453, 0.65, 10.135], [2.489, 3.783, 4.705], [10.434, 10.932, 7.397], [4.867, 4.493, 5.96], [10.829, 8.05, 6.688], [1.269, 2.575, 7.419], [4.993, 3.429, 1.765], [0.836, 4.857, 9.712], [2.328, 2.652, 10.276], [8.724, 0.027, 5.026], [5.655, 1.189, 10.2], [6.306, 6.216, 10.632], [2.502, 9.887, 6.037], [9.69, 3.327, 8.343], [10.683, 4.837, 2.224], [8.97, 5.65, 10.341], [0.017, 9.831, 4.709], [9.466, 10.242, 2.183], [9.827, 1.971, 2.458], [1.264, 0.452, 2.646], [2.309, 10.86, 8.484], [3.23, 1.318, 5.564], [6.486, 2.865, 4.563], [3.889, 8.514, 1.044], [0.318, 0.956, 10.048], [3.844, 0.759, 3.086], [3.248, 5.093, 7.864], [8.387, 5.484, 4.028], [6.512, 4.535, 8.148]], "Sn": [[8.486, 5.054, 8.478], [4.235, 10.485, 4.997], [3.658, 0.848, 9.562], [4.186, 6.355, 6.081], [8.515, 2.048, 0.664], [2.918, 10.149, 1.929], [10.305, 0.374, 3.647], [6.41, 4.635, 0.938], [2.244, 2.002, 3.834], [1.57, 6.229, 8.249], [4.925, 5.699, 9.203], [9.377, 3.818, 3.388], [6.082, 2.753, 9.005], [9.577, 9.533, 6.191], [2.307, 7.438, 0.313], [6.777, 10.711, 9.215], [10.575, 5.089, 0.315], [7.398, 1.404, 5.649], [0.482, 2.854, 9.273]]}}, "run_times": ["melt and quench on the learned potential PET-MAD-S 1.6 (97 atoms): 3,631 s on 16 vCPUs (Intel Xeon).", "r²SCAN response to a field in our DFT code, 4 runs (97 to 102 atoms): 27 to 31 s each on one H100."]}